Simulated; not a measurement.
{"series": "Ions by the loss of H from MH(CO)3, in the gas", "what_changes": "the central atom, M", "about": "These values are gathered from the members' own records, and the series may have further members that aren't given here. A pair of members is compared in the methods that have both. The methods disagree on it if two put it in opposite orders, each by more than any stated margin, and it's otherwise too close to tell if one is within that margin. Signs are counted likewise. A percentage is null where the mean size is within the margin. Agreement between methods doesn't show that they're right.", "quantities": [{"quantity": "the threshold at 0 K of dissociative attachment, with the electron on what is lost, in eV", "methods_and_checks": ["A threshold is the least energy that an electron has to bring for the parts at rest, with no barrier or resonance calculated, and a negative one means that the step gives out energy. Single points in PySCF, in a triple-zeta basis with diffuse functions (quadruple zeta for CCSD(T)), on ωB97X-D3(BJ) structures, with a shared spin–orbit shift and, unless the value is vertical, zero-point energy. A member may never have been made. Each ion has the lowest form that any start reached. Other isomers weren't searched for, and may lie lower. Thresholds of attachment aren't checked against measurements."], "members": [{"member": "e⁻ + MoH(CO)3 → Mo(CO)3 + H⁻", "ωB97M-V": 1.09, "PBE0-D3(BJ)": 1.07, "r²SCAN-D4": 1.04, "B2GP-PLYP-D3(BJ)": 1.0, "CCSD(T)": 0.94}, {"member": "e⁻ + MnH(CO)3 → Mn(CO)3 + H⁻", "note": "The methods disagree on the spin of MnH(CO)3: the singlet is lower in B2GP-PLYP-D3(BJ), by up to 0.39 eV. The relaxed MnH(CO)3 is taken as the triplet in every method. In the reference determinant of CCSD(T), MnH(CO)3 is a mixture of spins (⟨S²⟩ is 2.23, against 2.00 for a pure triplet), which makes CCSD(T) and B2GP-PLYP-D3(BJ) less sure. Its own record has more doubts.", "ωB97M-V": 1.83, "PBE0-D3(BJ)": 1.81, "r²SCAN-D4": 1.78, "B2GP-PLYP-D3(BJ)": 2.15, "CCSD(T)": 1.87}, {"member": "e⁻ + FeH(CO)3 → Fe(CO)3 + H⁻", "note": "In the reference determinant of CCSD(T), Fe(CO)3 is a mixture of spins (⟨S²⟩ is 2.20, against 2.00 for a pure triplet), which makes CCSD(T) and B2GP-PLYP-D3(BJ) less sure.", "ωB97M-V": 1.9, "PBE0-D3(BJ)": 1.93, "r²SCAN-D4": 1.92, "B2GP-PLYP-D3(BJ)": 2.24, "CCSD(T)": 1.99}, {"member": "e⁻ + RuH(CO)3 → Ru(CO)3 + H⁻", "ωB97M-V": 2.02, "PBE0-D3(BJ)": 2.0, "r²SCAN-D4": 1.9, "B2GP-PLYP-D3(BJ)": 1.81, "CCSD(T)": 1.82}, {"member": "e⁻ + CoH(CO)3 → Co(CO)3 + H⁻", "note": "ωB97M-V is 0.49 eV from CCSD(T) for this value, so the main value is unsure. The double hybrid lies 1.27 eV outside the other functionals' range for this value. Either side may be wrong, as where one determinant describes a species badly. Its own record has more doubts.", "ωB97M-V": 1.46, "PBE0-D3(BJ)": 1.57, "r²SCAN-D4": 1.69, "B2GP-PLYP-D3(BJ)": 2.97, "CCSD(T)": 1.94}, {"member": "e⁻ + RhH(CO)3 → Rh(CO)3 + H⁻", "ωB97M-V": 2.3, "PBE0-D3(BJ)": 2.33, "r²SCAN-D4": 2.28, "B2GP-PLYP-D3(BJ)": 2.45, "CCSD(T)": 2.36}, {"member": "e⁻ + IrH(CO)3 → Ir(CO)3 + H⁻", "ωB97M-V": 2.65, "PBE0-D3(BJ)": 2.66, "r²SCAN-D4": 2.57, "B2GP-PLYP-D3(BJ)": 2.79, "CCSD(T)": 2.68}], "agreement": {"margin": 0.05, "all methods": {"on_each_member's_sign": {"agree": 7, "disagree": 0}, "on_each_pair's_order": {"agree": 14, "disagree": 7}}, "PBE0-D3(BJ) against ωB97M-V": {"on_each_member's_sign": {"agree": 7, "disagree": 0}, "on_each_pair's_order": {"agree": 21, "disagree": 0}, "mean_difference": 0.0171, "mean_absolute_difference_as_percent_of_the_mean_size": 1.8, "mean_absolute_difference_in_changes_between_members_as_percent_of_their_mean_size": 8.2}, "r²SCAN-D4 against ωB97M-V": {"on_each_member's_sign": {"agree": 7, "disagree": 0}, "on_each_pair's_order": {"agree": 20, "disagree": 0, "too_close_to_tell": 1}, "mean_difference": -0.01, "mean_absolute_difference_as_percent_of_the_mean_size": 4.3, "mean_absolute_difference_in_changes_between_members_as_percent_of_their_mean_size": 19.5}, "B2GP-PLYP-D3(BJ) against ωB97M-V": {"on_each_member's_sign": {"agree": 7, "disagree": 0}, "on_each_pair's_order": {"agree": 14, "disagree": 7}, "mean_difference": 0.309, "mean_absolute_difference_as_percent_of_the_mean_size": 20.8, "mean_absolute_difference_in_changes_between_members_as_percent_of_their_mean_size": 94.7}, "CCSD(T) against ωB97M-V": {"on_each_member's_sign": {"agree": 7, "disagree": 0}, "on_each_pair's_order": {"agree": 16, "disagree": 3, "too_close_to_tell": 2}, "mean_difference": 0.05, "mean_absolute_difference_as_percent_of_the_mean_size": 7.9, "mean_absolute_difference_in_changes_between_members_as_percent_of_their_mean_size": 38.9}}}, {"quantity": "the threshold at 0 K of dissociative ionisation, in eV", "methods_and_checks": ["A threshold is the least energy that an electron has to bring for the parts at rest, with no barrier or resonance calculated, and a negative one means that the step gives out energy. Single points in PySCF, in a triple-zeta basis with diffuse functions (quadruple zeta for CCSD(T)), on ωB97X-D3(BJ) structures, with a shared spin–orbit shift and, unless the value is vertical, zero-point energy. A member may never have been made. Each ion has the lowest form that any start reached. Other isomers weren't searched for, and may lie lower. The check that follows covers only the members that are marked as within it. On 16 measured thresholds of dissociative ionisation (of halomethanes, three hydrides and three carbonyls), ωB97M-V is off by a mean of 0.25 eV (2.1%), which passes the limit of 3% that was set beforehand, as do its trends."], "members": [{"member": "e⁻ + MoH(CO)3 → Mo(CO)3⁺ + H + 2 e⁻", "ωB97M-V": 9.57, "PBE0-D3(BJ)": 9.73, "r²SCAN-D4": 9.92, "B2GP-PLYP-D3(BJ)": 9.76, "CCSD(T)": 9.74}, {"member": "e⁻ + MnH(CO)3 → Mn(CO)3⁺ + H + 2 e⁻", "note": "The methods disagree on the spin of MnH(CO)3: the singlet is lower in B2GP-PLYP-D3(BJ), by up to 0.39 eV. The relaxed MnH(CO)3 is taken as the triplet in every method. CCSD(T) is unsure, since its triples move it by 0.85 eV for this value. Its own record has more doubts.", "ωB97M-V": 8.83, "PBE0-D3(BJ)": 9.07, "r²SCAN-D4": 9.76, "B2GP-PLYP-D3(BJ)": 9.13, "CCSD(T)": 9.14}, {"member": "e⁻ + FeH(CO)3 → Fe(CO)3⁺ + H + 2 e⁻", "note": "ωB97M-V is 0.59 eV from CCSD(T) for this value, so the main value is unsure. CCSD(T) is unsure, since its triples move it by 1.01 eV for this value.", "ωB97M-V": 9.28, "PBE0-D3(BJ)": 9.56, "r²SCAN-D4": 10.43, "B2GP-PLYP-D3(BJ)": 10.06, "CCSD(T)": 9.88}, {"member": "e⁻ + RuH(CO)3 → Ru(CO)3⁺ + H + 2 e⁻", "ωB97M-V": 9.94, "PBE0-D3(BJ)": 10.05, "r²SCAN-D4": 10.27, "B2GP-PLYP-D3(BJ)": 10.11, "CCSD(T)": 10.07}, {"member": "e⁻ + CoH(CO)3 → Co(CO)3⁺ + H + 2 e⁻", "note": "ωB97M-V is 0.89 eV from CCSD(T) for this value, so the main value is unsure. CCSD(T) is unsure, since its triples move it by 1.16 eV for this value.", "ωB97M-V": 9.08, "PBE0-D3(BJ)": 9.36, "r²SCAN-D4": 10.18, "B2GP-PLYP-D3(BJ)": 10.46, "CCSD(T)": 9.97}, {"member": "e⁻ + RhH(CO)3 → Rh(CO)3⁺ + H + 2 e⁻", "ωB97M-V": 10.33, "PBE0-D3(BJ)": 10.43, "r²SCAN-D4": 10.68, "B2GP-PLYP-D3(BJ)": 10.58, "CCSD(T)": 10.48}, {"member": "e⁻ + IrH(CO)3 → Ir(CO)3⁺ + H + 2 e⁻", "ωB97M-V": 10.95, "PBE0-D3(BJ)": 11.01, "r²SCAN-D4": 11.2, "B2GP-PLYP-D3(BJ)": 11.05, "CCSD(T)": 11.0}], "agreement": {"margin": 0.05, "all methods": {"on_each_member's_sign": {"agree": 7, "disagree": 0}, "on_each_pair's_order": {"agree": 16, "disagree": 5}}, "PBE0-D3(BJ) against ωB97M-V": {"on_each_member's_sign": {"agree": 7, "disagree": 0}, "on_each_pair's_order": {"agree": 21, "disagree": 0}, "mean_difference": 0.176, "mean_absolute_difference_as_percent_of_the_mean_size": 1.8, "mean_absolute_difference_in_changes_between_members_as_percent_of_their_mean_size": 12.1}, "r²SCAN-D4 against ωB97M-V": {"on_each_member's_sign": {"agree": 7, "disagree": 0}, "on_each_pair's_order": {"agree": 18, "disagree": 3}, "mean_difference": 0.637, "mean_absolute_difference_as_percent_of_the_mean_size": 6.6, "mean_absolute_difference_in_changes_between_members_as_percent_of_their_mean_size": 50.6}, "B2GP-PLYP-D3(BJ) against ωB97M-V": {"on_each_member's_sign": {"agree": 7, "disagree": 0}, "on_each_pair's_order": {"agree": 16, "disagree": 4, "too_close_to_tell": 1}, "mean_difference": 0.453, "mean_absolute_difference_as_percent_of_the_mean_size": 4.7, "mean_absolute_difference_in_changes_between_members_as_percent_of_their_mean_size": 54.3}, "CCSD(T) against ωB97M-V": {"on_each_member's_sign": {"agree": 7, "disagree": 0}, "on_each_pair's_order": {"agree": 18, "disagree": 3}, "mean_difference": 0.329, "mean_absolute_difference_as_percent_of_the_mean_size": 3.4, "mean_absolute_difference_in_changes_between_members_as_percent_of_their_mean_size": 38.0}}}, {"quantity": "the threshold at 0 K of dissociative attachment, with the electron on what remains, in eV", "methods_and_checks": ["A threshold is the least energy that an electron has to bring for the parts at rest, with no barrier or resonance calculated, and a negative one means that the step gives out energy. Single points in PySCF, in a triple-zeta basis with diffuse functions (quadruple zeta for CCSD(T)), on ωB97X-D3(BJ) structures, with a shared spin–orbit shift and, unless the value is vertical, zero-point energy. A member may never have been made. Each ion has the lowest form that any start reached. Other isomers weren't searched for, and may lie lower. Thresholds of attachment aren't checked against measurements."], "members": [{"member": "e⁻ + MoH(CO)3 → Mo(CO)3⁻ + H", "note": "ωB97M-V is 0.48 eV from CCSD(T) for this value, so the main value is unsure.", "ωB97M-V": 0.78, "PBE0-D3(BJ)": 0.38, "r²SCAN-D4": 0.36, "B2GP-PLYP-D3(BJ)": 0.17, "CCSD(T)": 0.3}, {"member": "e⁻ + MnH(CO)3 → Mn(CO)3⁻ + H", "note": "The methods disagree on the spin of MnH(CO)3: the singlet is lower in B2GP-PLYP-D3(BJ), by up to 0.39 eV. The relaxed MnH(CO)3 is taken as the triplet in every method. The methods disagree on the spin of Mn(CO)3⁻: the singlet is lower in B2GP-PLYP-D3(BJ), by up to 0.24 eV. The relaxed Mn(CO)3⁻ is taken as the triplet in every method. Its own record has more doubts.", "ωB97M-V": 1.49, "PBE0-D3(BJ)": 1.04, "r²SCAN-D4": 0.79, "B2GP-PLYP-D3(BJ)": 2.02, "CCSD(T)": 1.27}, {"member": "e⁻ + FeH(CO)3 → Fe(CO)3⁻ + H", "note": "The methods disagree on the spin of Fe(CO)3⁻: the quartet is lower in B2GP-PLYP-D3(BJ), by up to 0.21 eV. The relaxed Fe(CO)3⁻ is taken as the doublet in every method. In the reference determinant of CCSD(T), Fe(CO)3⁻ is a mixture of spins (⟨S²⟩ is 1.29, against 0.75 for a pure doublet), which makes CCSD(T) and B2GP-PLYP-D3(BJ) less sure.", "ωB97M-V": 1.3, "PBE0-D3(BJ)": 0.93, "r²SCAN-D4": 0.68, "B2GP-PLYP-D3(BJ)": 1.27, "CCSD(T)": 0.97}, {"member": "e⁻ + RuH(CO)3 → Ru(CO)3⁻ + H", "note": "ωB97M-V is 0.45 eV from CCSD(T) for this value, so the main value is unsure.", "ωB97M-V": 1.2, "PBE0-D3(BJ)": 0.77, "r²SCAN-D4": 0.58, "B2GP-PLYP-D3(BJ)": 0.33, "CCSD(T)": 0.75}, {"member": "e⁻ + CoH(CO)3 → Co(CO)3⁻ + H", "note": "ωB97M-V is 0.50 eV from CCSD(T) for this value, so the main value is unsure. CCSD(T) is unsure, since its triples move it by 0.70 eV for this value. Its own record has more doubts.", "ωB97M-V": 0.95, "PBE0-D3(BJ)": 0.62, "r²SCAN-D4": 0.26, "B2GP-PLYP-D3(BJ)": -1.5, "CCSD(T)": 0.44}, {"member": "e⁻ + RhH(CO)3 → Rh(CO)3⁻ + H", "ωB97M-V": 0.91, "PBE0-D3(BJ)": 0.6, "r²SCAN-D4": 0.44, "B2GP-PLYP-D3(BJ)": 0.26, "CCSD(T)": 0.69}, {"member": "e⁻ + IrH(CO)3 → Ir(CO)3⁻ + H", "ωB97M-V": 0.98, "PBE0-D3(BJ)": 0.66, "r²SCAN-D4": 0.53, "B2GP-PLYP-D3(BJ)": 0.52, "CCSD(T)": 0.79}], "agreement": {"margin": 0.05, "all methods": {"on_each_member's_sign": {"agree": 6, "disagree": 1}, "on_each_pair's_order": {"agree": 17, "disagree": 2, "too_close_to_tell": 2}}, "PBE0-D3(BJ) against ωB97M-V": {"on_each_member's_sign": {"agree": 7, "disagree": 0}, "on_each_pair's_order": {"agree": 19, "disagree": 0, "too_close_to_tell": 2}, "mean_difference": -0.373, "mean_absolute_difference_as_percent_of_the_mean_size": 34.3, "mean_absolute_difference_in_changes_between_members_as_percent_of_their_mean_size": 22.5}, "r²SCAN-D4 against ωB97M-V": {"on_each_member's_sign": {"agree": 7, "disagree": 0}, "on_each_pair's_order": {"agree": 17, "disagree": 1, "too_close_to_tell": 3}, "mean_difference": -0.567, "mean_absolute_difference_as_percent_of_the_mean_size": 52.2, "mean_absolute_difference_in_changes_between_members_as_percent_of_their_mean_size": 46.5}, "B2GP-PLYP-D3(BJ) against ωB97M-V": {"on_each_member's_sign": {"agree": 6, "disagree": 1}, "on_each_pair's_order": {"agree": 17, "disagree": 2, "too_close_to_tell": 2}, "mean_difference": -0.649, "mean_absolute_difference_as_percent_of_the_mean_size": 73.6, "mean_absolute_difference_in_changes_between_members_as_percent_of_their_mean_size": 342.1}, "CCSD(T) against ωB97M-V": {"on_each_member's_sign": {"agree": 7, "disagree": 0}, "on_each_pair's_order": {"agree": 18, "disagree": 0, "too_close_to_tell": 3}, "mean_difference": -0.343, "mean_absolute_difference_as_percent_of_the_mean_size": 31.5, "mean_absolute_difference_in_changes_between_members_as_percent_of_their_mean_size": 54.1}}}]}